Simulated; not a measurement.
{"formula": "LaMgNiIn3", "space_group": "Pmma", "property": "electric field gradients and quadrupole couplings", "method": {"name": "r²SCAN", "program": "our DFT code", "known_error": "In our tests on 74 crystals, 83 quadrupole couplings of various elements lay typically 10% from the measured ones, and within 25% four times in five, though small ones can be far off."}, "notes": ["The gradients are for atoms at rest. Vzz is the tensor's principal value of largest size. A coupling is the size of eQVzz/h, for the isotope's tabulated quadrupole moment Q (Stone, IAEA, INDC(NDS)-0833, 2021). A site's number counts its element's sites in the structure's order.", "Spin–orbit coupling is left out, which can move the gradients at and beside In. In our tests it moved some heavy elements' by next to nothing, and Bi's in Bi₂Se₃ by over half.", "The gradient at Ni is less sure than the known error says. In our repeats of gradients over 0.3 × 10²¹ V/m² that passed our other checks, our DFT code's and VASP's sizes differed by over a quarter at 17 of 48 sites of Ni and 12 of 44 of Ir, against 4% of all others."], "caution": "Some of these results are doubtful; see the notes after them.", "structure": {"cell": {"a": 8.282, "b": 4.302, "c": 7.477}, "sites": [["La", "2e", 0.25, 0, 0.398], ["Mg", "2a", 0, 0, 0], ["Ni", "2e", 0.25, 0, 0.799], ["In", "2f", 0.25, 0.5, 0.055], ["In", "4j", 0.0636, 0.5, 0.6988]], "relaxed_in": "r²SCAN", "starting_structure": "a guess, made by putting other elements into another crystal's structure, and relaxing or resizing it with learned potentials"}, "values": {"sites": {"La": {"Vzz_1e21_V_per_m2": 5.11, "asymmetry": 0.73, "isotope": "139La", "quadrupole_coupling_size_MHz": 25.4, "highest_NQR_line_MHz": 5.14}, "Mg": {"Vzz_1e21_V_per_m2": -2.09, "asymmetry": 0.0, "isotope": "25Mg", "quadrupole_coupling_size_MHz": 10.0, "highest_NQR_line_MHz": 3.01}, "Ni": {"Vzz_1e21_V_per_m2": -0.97, "asymmetry": 0.01, "isotope": "61Ni", "quadrupole_coupling_size_MHz": 3.79, "highest_NQR_line_MHz": 1.9}, "In1": {"Vzz_1e21_V_per_m2": -7.31, "asymmetry": 0.69, "Vzz_axis": "along b", "isotope": "115In", "quadrupole_coupling_size_MHz": 137, "highest_NQR_line_MHz": 21.9}, "In2": {"Vzz_1e21_V_per_m2": -9.61, "asymmetry": 0.49, "Vzz_axis": "along b", "isotope": "115In", "quadrupole_coupling_size_MHz": 179, "highest_NQR_line_MHz": 29.3}}}, "ground_state": {"method": "r²SCAN", "program": "our DFT code", "energy_above_hull_meV_per_atom": 0, "magnetic_order": "none"}, "notes_on_the_results": {"notes": ["By Löwdin's projections, In1's p orbital along the axis of Vzz holds 1.03 electrons, and the two across it 0.78 each on average; In2's p orbital along the axis of Vzz holds 0.95 electrons, and the two across it 0.73 each on average. These counts move charge from anions to cations, so they compare only between sites with like neighbours, and to about 0.03 electron. In our tests such counts followed large changes of a gradient, but not always those of about 10%.", "At La, Mg and Ni, a coarser mesh of k-points may change the gradient by up to a quarter, or by 0.04 × 10²¹ V/m² where it is small."]}, "run_times": {"this_property": ["Our DFT code, r²SCAN single point with electric field gradients, 2 runs (12 atoms): 14 s (350 k-points) and 23 s (720 k-points) on 16 vCPUs (AMD EPYC).", "Our DFT code, r²SCAN single point (12 atoms, 350 k-points): 21 s on 16 vCPUs (AMD EPYC).", "Together these used 15 vCPU-minutes."]}}